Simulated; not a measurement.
{"formula": "CaCu3Ru4O12", "space_group": "Im-3", "property": "electric field gradients and quadrupole couplings", "method": {"name": "r²SCAN", "program": "dft", "known_error": "In our tests on 74 crystals, none a known magnet or with a U, 83 quadrupole couplings lay typically 10% from the measured ones, but small ones can be far off, and in four salts with nearly degenerate d orbitals Fe's Mössbauer splittings were mostly 1.6 to 3 times too large."}, "notes": ["The gradients are for atoms at rest. Vzz is the tensor's principal value of largest size. A coupling is the size of eQVzz/h, for the isotope's tabulated quadrupole moment Q (Stone, IAEA, INDC(NDS)-0833, 2021).", "The gradients are those of the magnetic state, whose order, uneven filling of the orbitals or slight distortion can give a site a gradient or an asymmetry that the structure's symmetry forbids. Where it makes a site's atoms differ, the largest is given. An NQR line leaves out the hyperfine field of that order, which would split it.", "The remaining notes are on the crystal's structure and ground state.", "r²SCAN binds monovalent Cu in oxides too weakly against divalent Cu and the metal, by about 0.1 eV for each Cu atom in our test against measurement. So it makes Cu₂O unstable against CuO and Cu, though the real one is stable.", "Without a U, r²SCAN can turn an insulating oxide or halide with moments into a metal.", "r²SCAN can give a metal moments that are too large, or that the real one lacks, and can choose the wrong order."], "caution": "Some of these results are doubtful; see the notes after them.", "structure": {"cell": {"a": 7.411}, "sites": [["Ca", "2a", 0, 0, 0], ["Cu", "6b", 0, 0.5, 0.5], ["Ru", "8c", 0.25, 0.25, 0.25], ["O", "24g", 0, 0.1724, 0.3082]], "relaxed_in": "r²SCAN", "starting_structure": "a measured one from the Crystallography Open Database"}, "values": {"sites": {"Ca": {"Vzz_1e21_V_per_m2": 0.0}, "Cu": {"Vzz_1e21_V_per_m2": -6.51, "asymmetry": 0.34, "Vzz_axis": "along ⟨100⟩", "isotope": "63Cu", "quadrupole_coupling_size_MHz": 34.6, "highest_NQR_line_MHz": 17.7}, "Ru": {"Vzz_1e21_V_per_m2": 0.6, "asymmetry": 0.0, "isotope": "101Ru", "quadrupole_coupling_size_MHz": 6.68, "highest_NQR_line_MHz": 2.0}, "O": {"Vzz_1e21_V_per_m2": -8.64, "asymmetry": 0.32, "isotope": "17O", "quadrupole_coupling_size_MHz": 5.35, "highest_NQR_line_MHz": 1.57}}}, "ground_state": {"method": "r²SCAN", "program": "dft", "energy_above_hull_meV_per_atom": 5, "magnetic_order": "ferrimagnetic"}, "notes_on_the_results": {"notes": ["By Löwdin's projections, Cu's d orbitals hold 9.30 electrons, and dxy + dx²−y² − (dxz + dyz)/2 − dz² is −0.57, with z along the axis of Vzz. These counts move charge from anions to cations, so they compare only between sites with like neighbours, and to about 0.03 electron. A positive imbalance makes Vzz more positive, but uneven p orbitals, which aren't counted, often outweigh it.", "At Ru and O, a coarser mesh of k-points may change the gradient by up to a quarter, or by 0.04 × 10²¹ V/m² where it is small.", "The remaining notes are on the crystal's structure and ground state.", "The ground state leaves out spin–orbit coupling, which is strong on Ru, and can change or remove the moments, and with them the order and any gap."]}, "run_times": {"this_property": ["r²SCAN single point with electric field gradients, 2 runs (20 atoms, spin-polarised): 18 s (8×8×8 k-mesh) and 31 s (864 k-points) on 16 vCPUs (AMD EPYC).", "r²SCAN single point (20 atoms, 8×8×8 k-mesh, spin-polarised): 23 s on 16 vCPUs (AMD EPYC).", "Together these used 19 vCPU-minutes."]}}